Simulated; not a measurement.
{"formula": "Co4Cu", "space_group": "I4/m", "property": "relaxed structure and formation energy", "method": {"name": "r²SCAN", "program": "dft", "known_error": "On magnetic metals in our tests, it missed measured formation enthalpies by 0.08 eV per atom and volumes by 2% on average. Its competing phases and elements may have used any of our builds. Put on one zero, their energies agreed within 0.13 meV per atom in nine of ten, but about one magnetic run in fifty ended in another state."}, "notes": ["A learned potential took the relaxation's first steps, and DFT finished it. No distortion of lower symmetry was looked for, except any that an order of spins or orbitals brings, so the crystal may be unstable against one.", "The hull is built from a list of measured and predicted phases of these elements, in the same method. Most of those were relaxed by a learned potential and then loosely by DFT, which in a few left the potential's cell as it was.", "In our tests the cohesive energies of 22 transition metals missed by 0.4 eV per atom on average, and a compound carries its elements' errors in proportion.", "The states at the Fermi level are averaged over about 0.1 eV.", "The formation energy is relative to ferromagnetic fcc Co (lower in r²SCAN than its usual form) and fcc Cu.", "Our list of phases has no other structure of this formula, so none was compared.", "r²SCAN puts the magnetic metals Cr, Fe and Co too low in energy beside many of their compounds, so one that has been made can seem unstable, most of all where that element is among its competing phases. In our tests, the formation energies of CoSb, Co₂P, Zr₂Co, HfCo₂, FeGe, FeSi and Cr₃Si lay about 0.1 to 0.2 eV per atom above measured ones, but those of Pt's alloys with Cr or Fe (CrPt₃, FePt, FePt₃ and Fe₃Pt) lay about as far below.", "r²SCAN can give a metal moments that are too large, or that the real one lacks, and can choose the wrong order."], "values": {"formation_energy_eV_per_atom": 0.09, "energy_above_hull_meV_per_atom": 90, "cohesive_energy_eV_per_atom": 4.47, "band_gap_eV": 0.0, "states_at_fermi_level_per_eV_per_atom": 0.79, "unenhanced_sommerfeld_coefficient_mJ_per_K2_per_mol_of_atoms": 1.87, "density_g_per_cm3": 9.11, "volume_Å3_per_atom": 10.91, "magnetic_order": "ferromagnetic", "kind_of_order_is_decided_in_this_method": true, "net_moment_μB_per_formula_unit": 7.4, "dimensions_of_bonding": 3, "is_polar": false, "nearest_neighbours_Å": {"Co–Co": 2.45, "Co–Cu": 2.49}, "neighbours": {"Co": "9 Co at 2.45 to 2.54 Å and 3 Cu (2 at 2.49 and 1 at 2.50 Å) [cuboctahedron]", "Cu": "12 Co (8 at 2.49 and 4 at 2.50 Å) [cuboctahedron]"}, "shortest_distances_of_other_pairs_Å": {"Cu–Cu": 3.56}, "lowest_mixture_of_other_formulas": [{"formula": "Co", "share_of_atoms": 0.8}, {"formula": "Cu", "share_of_atoms": 0.2}], "energy_above_that_mixture_meV_per_atom": 90}, "structure": {"cell": {"a": 5.535, "c": 3.562}, "sites": [["Co", "8h", 0.1999, 0.4057, 0], ["Cu", "2a", 0, 0, 0]], "relaxed_in": "r²SCAN", "before_relaxation": {"source": "a calculated one from the Alexandria database", "space_group": "I4/m", "cell": {"a": 5.587, "c": 3.561}, "sites": [["Co", "8h", 0.1997, 0.4071, 0], ["Cu", "2a", 0, 0, 0]]}}, "run_times": {"relaxation_and_ground_state": ["The learned potential PET-OMat, first guess at the structure, which DFT may not use (5 atoms): 9 s on 4 vCPUs (Intel Xeon).", "r²SCAN single point, 12 runs: from 7 s (5 atoms, 640 k-points, light settings) to 3.9 min (10 atoms, 840 k-points, spin-polarised) on 4 vCPUs, summing to 10 min.", "r²SCAN single point, 4 runs (10 atoms, spin-polarised, light settings): from 7 s (320 k-points) to 17 s (384 k-points) on 16 vCPUs, summing to 49 s.", "r²SCAN single point (5 atoms, 768 k-points, spin-polarised, light settings): 3 s on one H100 GPU.", "r²SCAN relaxation (5 atoms, 768 k-points, spin-polarised, 5 steps): 33 s on 4 vCPUs (Intel Xeon Platinum 8488C).", "r²SCAN relaxation (10 atoms, 400 k-points, spin-polarised, 9 steps): 66 s on 16 vCPUs (AMD EPYC).", "r²SCAN relaxation, 3 runs (spin-polarised): from 5 s (20 atoms, 200 k-points, 8 steps) to 5 s (10 atoms, 400 k-points, 7 steps) on one H100 GPU, summing to 15 s.", "r²SCAN single point with band energies (5 atoms, 2,048 k-points, bands at 537 k-points, spin-polarised): 17 s on 16 vCPUs (AMD EPYC).", "Together these used 79 vCPU-minutes and 18 s of an H100."]}}